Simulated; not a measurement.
{"material": "amorphous Sc₀.₇Ta₀.₃O₁.₈ on GaN", "family": "amorphous insulators on GaN and silicon carbide", "design": {"channel": "GaN", "host": "Sc", "guest": "Ta", "share": 0.3, "nitrogen": 0}, "what": "one periodic stack of amorphous Sc₀.₇Ta₀.₃O₁.₈ and GaN(0001), with two interfaces", "formula": "Ga120Sc28Ta12H18N120O81", "method": "Quenched from the melt with the learned potential PET-MAD, and partly relaxed in r²SCAN with the channel's inner planes held. The barriers use this stack's line-up, HSE06 edges for the channel, and dielectric-dependent PBE0 edges for the vibrating glass. The channel is two mirrored halves, whose backs are capped with hydrogen and face each other across a gap.", "check_against_measurements": {"summary": "Barriers for holes were compared with 18 photoemission values from three groups, mostly of simple oxides on GaN. A change of insulator within one group's values was 0.63 eV off, against 1.03 eV for predicting no change, but among the metal oxides alone it was hardly better than predicting no change. Barriers for electrons failed the same check (1.6 eV off, no better than no change), and oxynitrides, the interface's own dipole and the other properties are unchecked.", "properties": {"barrier for holes": {"bar": "missed, with an error in a change of 0.63 eV, where 0.5 was allowed and predicting no change gives 1.03", "least_change_taken_as_resolved": "0.65 eV"}}, "failed": {"barrier for electrons": "an error in a change of 1.63 eV, against a bar of 0.50 and 1.60 for predicting no change"}}, "known_limit": "Against 12 measured cases on GaN and SiC, ten of this method's conduction edges were within about 0.8 eV, as often high as low. MgO's was about 3 eV too low, and that of an oxide of Al and Ti 1.5 eV too high. So a change in the barrier for electrons between insulators was no better than predicting none.", "caveats": ["By our own rule, a cell is partly crystallised if its cations' strongest Bragg peak is over half a perfect crystal's. Glassy ones have 0.15 to 0.4 of it, and some lie between.", "The hybrid's gaps of these glasses can miss those of real films by about 2 eV either way. Silica's is 9.9 eV against a measured 8.9 (Afanas'ev and Stesmans, 2000), and MgO's barriers on GaN are 2.3 eV for holes and 0.1 for electrons, against a measured 1.2 and 2.8 (Supardan and colleagues, 2019)."], "quench_ps": 13.8, "partly_crystallised": false, "strongest_bragg_peak_of_the_cations": 0.26, "barriers_ev": {"electrons": 1.378, "holes": 1.315}, "r2scan_gap_at_one_k_point_ev": 2.386, "largest_force_left_ev_angstrom": 0.078, "structure_from_learned_potential": {"lattice_angstrom": [[9.567, 5.524, 0.0], [-9.567, 5.524, 0.0], [0.0, 0.0, 46.962]], "sites_fractional": [["Ga", 0.9996, 0.4999, 0.5975], ["Ga", 0.1609, 0.8296, 0.599], ["Ga", 0.9971, 0.9998, 0.5967], ["Ga", 0.1654, 0.333, 0.5983], ["Ga", 0.3306, 0.666, 0.5979], ["Ga", 0.3268, 0.1663, 0.5992], ["Ga", 0.4987, 0.4996, 0.5987], ["Ga", 0.6644, 0.8334, 0.5968], ["Ga", 0.4951, 1.0, 0.5959], ["Ga", 0.6622, 0.3346, 0.5973], ["Ga", 0.8298, 0.6658, 0.5967], ["Ga", 0.8312, 0.1646, 0.5975], ["N", 0.1646, 0.6665, 0.5838], ["N", 0.3271, 0.9984, 0.5849], ["N", 0.164, 0.1664, 0.5837], ["N", 0.3326, 0.5002, 0.5842], ["N", 0.4964, 0.8333, 0.5839], ["N", 0.4952, 0.3314, 0.5843], ["N", 0.6632, 0.6669, 0.5838], ["N", 0.8308, 0.9999, 0.5835], ["N", 0.6645, 0.1676, 0.5841], ["N", 0.8312, 0.4986, 0.584], ["N", 0.9975, 0.8324, 0.5837], ["N", 0.9975, 0.3313, 0.5843], ["Ga", 0.1666, 0.667, 0.5424], ["Ga", 0.3317, 0.9998, 0.5427], ["Ga", 0.1668, 0.167, 0.5424], ["Ga", 0.3334, 0.4999, 0.5427], ["Ga", 0.4992, 0.8328, 0.5422], ["Ga", 0.499, 0.333, 0.5426], ["Ga", 0.6659, 0.6664, 0.5423], ["Ga", 0.8333, 0.0001, 0.542], ["Ga", 0.6668, 0.1672, 0.5422], ["Ga", 0.8333, 0.4998, 0.5423], ["Ga", 0.0001, 0.8332, 0.5423], ["Ga", 0.0001, 0.3331, 0.5425], ["N", 0.0, 0.5, 0.5285], ["N", 0.1667, 0.8333, 0.5285], ["N", 0.0, 0.0, 0.5285], ["N", 0.1667, 0.3333, 0.5285], ["N", 0.3333, 0.6667, 0.5285], ["N", 0.3333, 0.1667, 0.5285], ["N", 0.5, 0.5, 0.5285], ["N", 0.6667, 0.8333, 0.5285], ["N", 0.5, 0.0, 0.5285], ["N", 0.6667, 0.3333, 0.5285], ["N", 0.8333, 0.6667, 0.5285], ["N", 0.8333, 0.1667, 0.5285], ["Ga", 0.0, 0.5, 0.4868], ["Ga", 0.1667, 0.8333, 0.4868], ["Ga", 0.0, 0.0, 0.4868], ["Ga", 0.1667, 0.3333, 0.4868], ["Ga", 0.3333, 0.6667, 0.4868], ["Ga", 0.3333, 0.1667, 0.4868], ["Ga", 0.5, 0.5, 0.4868], ["Ga", 0.6667, 0.8333, 0.4868], ["Ga", 0.5, 0.0, 0.4868], ["Ga", 0.6667, 0.3333, 0.4868], ["Ga", 0.8333, 0.6667, 0.4868], ["Ga", 0.8333, 0.1667, 0.4868], ["N", 0.1667, 0.6667, 0.4732], ["N", 0.3333, 1.0, 0.4732], ["N", 0.1667, 0.1667, 0.4732], ["N", 0.3333, 0.5, 0.4732], ["N", 0.5, 0.8333, 0.4732], ["N", 0.5, 0.3333, 0.4732], ["N", 0.6667, 0.6667, 0.4732], ["N", 0.8333, 1.0, 0.4732], ["N", 0.6667, 0.1667, 0.4732], ["N", 0.8333, 0.5, 0.4732], ["N", 0.0, 0.8333, 0.4732], ["N", 1.0, 0.3333, 0.4732], ["Ga", 0.1667, 0.6667, 0.4315], ["Ga", 0.3333, 1.0, 0.4315], ["Ga", 0.1667, 0.1667, 0.4315], ["Ga", 0.3333, 0.5, 0.4315], ["Ga", 0.5, 0.8333, 0.4315], ["Ga", 0.5, 0.3333, 0.4315], ["Ga", 0.6667, 0.6667, 0.4315], ["Ga", 0.8333, 1.0, 0.4315], ["Ga", 0.6667, 0.1667, 0.4315], ["Ga", 0.8333, 0.5, 0.4315], ["Ga", 0.0, 0.8333, 0.4315], ["Ga", 1.0, 0.3333, 0.4315], ["N", 0.0, 0.5, 0.4179], ["N", 0.1667, 0.8333, 0.4179], ["N", 0.0, 0.0, 0.4179], ["N", 0.1667, 0.3333, 0.4179], ["N", 0.3333, 0.6667, 0.4179], ["N", 0.3333, 0.1667, 0.4179], ["N", 0.5, 0.5, 0.4179], ["N", 0.6667, 0.8333, 0.4179], ["N", 0.5, 0.0, 0.4179], ["N", 0.6667, 0.3333, 0.4179], ["N", 0.8333, 0.6667, 0.4179], ["N", 0.8333, 0.1667, 0.4179], ["Ga", 0.0, 0.5, 0.3762], ["Ga", 0.1667, 0.8333, 0.3762], ["Ga", 0.0, 0.0, 0.3762], ["Ga", 0.1667, 0.3333, 0.3762], ["Ga", 0.3333, 0.6667, 0.3762], ["Ga", 0.3333, 0.1667, 0.3762], ["Ga", 0.5, 0.5, 0.3762], ["Ga", 0.6667, 0.8333, 0.3762], ["Ga", 0.5, 0.0, 0.3762], ["Ga", 0.6667, 0.3333, 0.3762], ["Ga", 0.8333, 0.6667, 0.3762], ["Ga", 0.8333, 0.1667, 0.3762], ["N", 0.1667, 0.6667, 0.3626], ["N", 0.3333, 1.0, 0.3626], ["N", 0.1667, 0.1667, 0.3626], ["N", 0.3333, 0.5, 0.3626], ["N", 0.5, 0.8333, 0.3626], ["N", 0.5, 0.3333, 0.3626], ["N", 0.6667, 0.6667, 0.3626], ["N", 0.8333, 1.0, 0.3626], ["N", 0.6667, 0.1667, 0.3626], ["N", 0.8333, 0.5, 0.3626], ["N", 0.0, 0.8333, 0.3626], ["N", 1.0, 0.3333, 0.3626], ["H", 0.3333, 1.0, 0.3409], ["H", 0.1667, 0.1667, 0.3409], ["H", 0.3333, 0.5, 0.3409], ["H", 0.5, 0.8333, 0.3409], ["H", 0.6667, 0.6667, 0.3409], ["H", 0.6667, 0.1667, 0.3409], ["H", 0.8333, 0.5, 0.3409], ["H", 0.0, 0.8333, 0.3409], ["H", 1.0, 0.3333, 0.3409], ["Ga", 0.0008, 0.4998, 0.9993], ["Ga", 0.1695, 0.8328, 0.9996], ["Ga", 0.0004, 0.0006, 0.0007], ["Ga", 0.171, 0.3347, 0.9997], ["Ga", 0.337, 0.6658, 0.0004], ["Ga", 0.3338, 0.1665, 0.0013], ["Ga", 0.4998, 0.4972, 0.9991], ["Ga", 0.6702, 0.833, 0.0029], ["Ga", 0.5059, 0.9984, 0.9985], ["Ga", 0.6598, 0.3274, 0.9994], ["Ga", 0.8308, 0.6645, 0.9983], ["Ga", 0.833, 0.1676, 0.0012], ["N", 0.1685, 0.6662, 0.0132], ["N", 0.3374, 0.9993, 0.0127], ["N", 0.1666, 0.1667, 0.0138], ["N", 0.3358, 0.5, 0.0138], ["N", 0.5007, 0.8319, 0.0142], ["N", 0.4988, 0.3329, 0.0142], ["N", 0.6653, 0.6615, 0.014], ["N", 0.837, 0.0034, 0.0147], ["N", 0.6656, 0.1662, 0.0142], ["N", 0.8308, 0.4967, 0.0116], ["N", 0.0006, 0.831, 0.0129], ["N", 0.0036, 0.3352, 0.0136], ["Ga", 0.167, 0.6665, 0.055], ["Ga", 0.3344, 0.9997, 0.0548], ["Ga", 0.1665, 0.167, 0.0554], ["Ga", 0.334, 0.5, 0.0552], ["Ga", 0.4997, 0.8335, 0.0555], ["Ga", 0.5003, 0.3338, 0.0554], ["Ga", 0.6663, 0.665, 0.0553], ["Ga", 0.8343, 0.0011, 0.0559], ["Ga", 0.6661, 0.1665, 0.0553], ["Ga", 0.8329, 0.4995, 0.0543], ["Ga", 0.9999, 0.8326, 0.0548], ["Ga", 0.0009, 0.3339, 0.055], ["N", 0.0, 0.5, 0.0689], ["N", 0.1667, 0.8333, 0.0689], ["N", 0.0, 0.0, 0.0689], ["N", 0.1667, 0.3333, 0.0689], ["N", 0.3333, 0.6667, 0.0689], ["N", 0.3333, 0.1667, 0.0689], ["N", 0.5, 0.5, 0.0689], ["N", 0.6667, 0.8333, 0.0689], ["N", 0.5, 0.0, 0.0689], ["N", 0.6667, 0.3333, 0.0689], ["N", 0.8333, 0.6667, 0.0689], ["N", 0.8333, 0.1667, 0.0689], ["Ga", 0.0, 0.5, 0.1106], ["Ga", 0.1667, 0.8333, 0.1106], ["Ga", 0.0, 0.0, 0.1106], ["Ga", 0.1667, 0.3333, 0.1106], ["Ga", 0.3333, 0.6667, 0.1106], ["Ga", 0.3333, 0.1667, 0.1106], ["Ga", 0.5, 0.5, 0.1106], ["Ga", 0.6667, 0.8333, 0.1106], ["Ga", 0.5, 0.0, 0.1106], ["Ga", 0.6667, 0.3333, 0.1106], ["Ga", 0.8333, 0.6667, 0.1106], ["Ga", 0.8333, 0.1667, 0.1106], ["N", 0.1667, 0.6667, 0.1242], ["N", 0.3333, 1.0, 0.1242], ["N", 0.1667, 0.1667, 0.1242], ["N", 0.3333, 0.5, 0.1242], ["N", 0.5, 0.8333, 0.1242], ["N", 0.5, 0.3333, 0.1242], ["N", 0.6667, 0.6667, 0.1242], ["N", 0.8333, 1.0, 0.1242], ["N", 0.6667, 0.1667, 0.1242], ["N", 0.8333, 0.5, 0.1242], ["N", 0.0, 0.8333, 0.1242], ["N", 1.0, 0.3333, 0.1242], ["Ga", 0.1667, 0.6667, 0.1659], ["Ga", 0.3333, 1.0, 0.1659], ["Ga", 0.1667, 0.1667, 0.1659], ["Ga", 0.3333, 0.5, 0.1659], ["Ga", 0.5, 0.8333, 0.1659], ["Ga", 0.5, 0.3333, 0.1659], ["Ga", 0.6667, 0.6667, 0.1659], ["Ga", 0.8333, 1.0, 0.1659], ["Ga", 0.6667, 0.1667, 0.1659], ["Ga", 0.8333, 0.5, 0.1659], ["Ga", 0.0, 0.8333, 0.1659], ["Ga", 1.0, 0.3333, 0.1659], ["N", 0.0, 0.5, 0.1795], ["N", 0.1667, 0.8333, 0.1795], ["N", 0.0, 0.0, 0.1795], ["N", 0.1667, 0.3333, 0.1795], ["N", 0.3333, 0.6667, 0.1795], ["N", 0.3333, 0.1667, 0.1795], ["N", 0.5, 0.5, 0.1795], ["N", 0.6667, 0.8333, 0.1795], ["N", 0.5, 0.0, 0.1795], ["N", 0.6667, 0.3333, 0.1795], ["N", 0.8333, 0.6667, 0.1795], ["N", 0.8333, 0.1667, 0.1795], ["Ga", 0.0, 0.5, 0.2212], ["Ga", 0.1667, 0.8333, 0.2212], ["Ga", 0.0, 0.0, 0.2212], ["Ga", 0.1667, 0.3333, 0.2212], ["Ga", 0.3333, 0.6667, 0.2212], ["Ga", 0.3333, 0.1667, 0.2212], ["Ga", 0.5, 0.5, 0.2212], ["Ga", 0.6667, 0.8333, 0.2212], ["Ga", 0.5, 0.0, 0.2212], ["Ga", 0.6667, 0.3333, 0.2212], ["Ga", 0.8333, 0.6667, 0.2212], ["Ga", 0.8333, 0.1667, 0.2212], ["N", 0.1667, 0.6667, 0.2348], ["N", 0.3333, 1.0, 0.2348], ["N", 0.1667, 0.1667, 0.2348], ["N", 0.3333, 0.5, 0.2348], ["N", 0.5, 0.8333, 0.2348], ["N", 0.5, 0.3333, 0.2348], ["N", 0.6667, 0.6667, 0.2348], ["N", 0.8333, 1.0, 0.2348], ["N", 0.6667, 0.1667, 0.2348], ["N", 0.8333, 0.5, 0.2348], ["N", 0.0, 0.8333, 0.2348], ["N", 1.0, 0.3333, 0.2348], ["H", 0.3333, 1.0, 0.2566], ["H", 0.1667, 0.1667, 0.2566], ["H", 0.3333, 0.5, 0.2566], ["H", 0.5, 0.8333, 0.2566], ["H", 0.6667, 0.6667, 0.2566], ["H", 0.6667, 0.1667, 0.2566], ["H", 0.8333, 0.5, 0.2566], ["H", 0.0, 0.8333, 0.2566], ["H", 1.0, 0.3333, 0.2566], ["Ta", 0.9906, 0.2146, 0.8155], ["Sc", 0.8473, 0.3309, 0.8726], ["Sc", 0.617, 0.0529, 0.8237], ["O", 0.8491, 0.2638, 0.9103], ["O", 0.8355, 0.1988, 0.9629], ["Sc", 0.138, 0.1563, 0.6624], ["Ta", 0.3016, 0.9731, 0.8235], ["O", 0.4835, 0.0701, 0.7985], ["Sc", 0.6785, 0.5374, 0.6629], ["O", 0.0025, 0.8615, 0.9153], ["O", 0.569, 0.8931, 0.6904], ["O", 0.3882, 0.038, 0.691], ["O", 0.4808, 0.5336, 0.7445], ["O", 0.3409, 0.1043, 0.912], ["Ta", 0.5982, 0.7075, 0.8169], ["O", 0.8171, 0.6765, 0.9593], ["O", 0.5097, 0.506, 0.638], ["O", 0.661, 0.8674, 0.6357], ["O", 0.675, 0.1714, 0.6831], ["O", 0.7548, 0.416, 0.8012], ["O", 0.4428, 0.943, 0.8503], ["Ta", 0.8533, 0.7337, 0.7298], ["O", 0.8249, 0.5623, 0.7462], ["O", 0.9642, 0.2689, 0.8507], ["O", 0.1335, 0.801, 0.6383], ["O", 0.4128, 0.5955, 0.7997], ["O", 0.3211, 0.162, 0.6388], ["O", 0.0048, 0.9923, 0.9608], ["O", 0.2618, 0.6363, 0.8514], ["O", 0.5734, 0.8789, 0.7991], ["O", 0.2202, 0.0209, 0.7932], ["Sc", 0.8276, 0.3435, 0.6568], ["Sc", 0.3348, 0.5003, 0.6589], ["O", 0.1336, 0.7224, 0.7024], ["Ta", 0.1211, 0.6759, 0.8639], ["O", 0.3557, 0.9723, 0.7449], ["Sc", 0.5303, 0.7323, 0.7217], ["Sc", 0.206, 0.9219, 0.712], ["O", 0.9546, 0.5381, 0.8792], ["Sc", 0.4812, 0.1039, 0.8803], ["O", 0.4498, 0.6689, 0.9114], ["Sc", 0.577, 0.3559, 0.8235], ["O", 0.8212, 0.6677, 0.6359], ["O", 0.1074, 0.9812, 0.6854], ["O", 0.5988, 0.9431, 0.7446], ["Sc", 0.4232, 0.1626, 0.7654], ["O", 0.151, 0.3703, 0.7994], ["Sc", 0.7546, 0.379, 0.7207], ["O", 0.3793, 0.3736, 0.9118], ["O", 0.8096, 0.1578, 0.6379], ["O", 0.1469, 0.8453, 0.8477], ["Sc", 0.0112, 0.9357, 0.787], ["O", 0.3168, 0.6547, 0.6372], ["O", 0.0245, 0.8742, 0.7428], ["Sc", 0.7428, 0.9591, 0.7717], ["Sc", 0.6726, 0.1675, 0.9361], ["Sc", 0.5394, 0.0477, 0.7165], ["O", 0.0744, 0.5608, 0.7693], ["Sc", 0.4194, 0.8652, 0.7703], ["O", 0.583, 0.7804, 0.851], ["Sc", 0.4782, 0.1774, 0.661], ["O", 0.3498, 0.6651, 0.96], ["O", 0.0223, 0.5123, 0.9597], ["O", 0.5054, 0.5838, 0.6915], ["O", 0.3543, 0.703, 0.7418], ["O", 0.7285, 0.7927, 0.7403], ["Sc", 0.2178, 0.5902, 0.807], ["Sc", 0.3424, 0.4095, 0.7746], ["Sc", 0.9865, 0.8343, 0.657], ["O", 0.9555, 0.7393, 0.7957], ["O", 0.6595, 0.3415, 0.6378], ["Sc", 0.0027, 0.34, 0.9401], ["O", 0.6059, 0.2887, 0.9608], ["Ta", 0.0136, 0.239, 0.7304], ["O", 0.3174, 0.1629, 0.9618], ["O", 0.6996, 0.8432, 0.965], ["O", 0.8304, 0.7206, 0.6909], ["Ta", 0.8537, 0.8385, 0.9387], ["O", 0.7746, 0.8275, 0.7975], ["O", 0.0001, 0.491, 0.6371], ["O", 0.1821, 0.3555, 0.9601], ["O", 0.1853, 0.8327, 0.9597], ["O", 0.3382, 0.2568, 0.7418], ["O", 0.1881, 0.3887, 0.7399], ["O", 0.2904, 0.3235, 0.6858], ["O", 0.1762, 0.4889, 0.9174], ["Ta", 0.3406, 0.4983, 0.9331], ["O", 0.2824, 0.7979, 0.803], ["Ta", 0.4291, 0.3998, 0.713], ["O", 0.9988, 0.9971, 0.636], ["Sc", 0.1844, 0.6703, 0.9383], ["O", 0.6143, 0.5534, 0.8285], ["O", 0.5938, 0.271, 0.9082], ["Sc", 0.4423, 0.7897, 0.8765], ["O", 0.0296, 0.5636, 0.8243], ["O", 0.4718, 0.4656, 0.9596], ["O", 0.9542, 0.095, 0.7592], ["O", 0.9151, 0.3357, 0.7282], ["O", 0.2093, 0.5372, 0.6874], ["Sc", 0.5712, 0.8493, 0.9356], ["Sc", 0.1728, 0.9821, 0.9372], ["O", 0.8051, 0.1344, 0.8009], ["Ta", 0.9297, 0.5648, 0.7907], ["O", 0.4427, 0.3198, 0.7934], ["Sc", 0.1569, 0.6482, 0.6604], ["O", 0.0231, 0.0696, 0.8184], ["O", 0.0066, 0.1714, 0.6949], ["O", 0.5968, 0.2211, 0.7412], ["O", 0.3846, 0.1418, 0.8453], ["O", 0.5628, 0.3654, 0.6954], ["O", 0.5455, 0.9754, 0.9037], ["O", 0.6602, 0.2241, 0.8515], ["O", 0.5043, 0.0165, 0.6369], ["O", 0.5442, 0.9942, 0.9603], ["Sc", 0.1648, 0.5785, 0.726], ["O", 0.2295, 0.7542, 0.8977], ["Ta", 0.6437, 0.9992, 0.6566], ["Ta", 0.4574, 0.2787, 0.9334], ["O", 0.737, 0.8597, 0.9134], ["O", 0.8268, 0.4751, 0.6842], ["O", 0.1798, 0.33, 0.6371]]}, "structure_after_r2scan": {"lattice_angstrom": [[9.567, 5.524, 0.0], [-9.567, 5.524, 0.0], [0.0, 0.0, 46.962]], "sites_fractional": [["Ga", 0.0015, 0.5005, 0.5973], ["Ga", 0.1629, 0.8299, 0.5988], ["Ga", 0.9995, 0.001, 0.5967], ["Ga", 0.1678, 0.3338, 0.5983], ["Ga", 0.3321, 0.6664, 0.5978], ["Ga", 0.3296, 0.1671, 0.5991], ["Ga", 0.501, 0.5007, 0.5987], ["Ga", 0.6661, 0.8345, 0.5967], ["Ga", 0.4974, 0.0008, 0.5961], ["Ga", 0.6646, 0.3358, 0.5974], ["Ga", 0.8319, 0.667, 0.5968], ["Ga", 0.8334, 0.1657, 0.5972], ["N", 0.1664, 0.6669, 0.5837], ["N", 0.3294, 0.999, 0.5849], ["N", 0.1664, 0.1673, 0.5837], ["N", 0.3347, 0.501, 0.5842], ["N", 0.4979, 0.8341, 0.5839], ["N", 0.4976, 0.3325, 0.5843], ["N", 0.6653, 0.6681, 0.5838], ["N", 0.833, 0.0008, 0.5834], ["N", 0.6664, 0.1686, 0.584], ["N", 0.8332, 0.4998, 0.584], ["N", 0.9995, 0.8334, 0.5837], ["N", 0.9998, 0.3321, 0.5843], ["Ga", 0.1668, 0.667, 0.5424], ["Ga", 0.332, 0.9999, 0.5428], ["Ga", 0.1671, 0.1672, 0.5424], ["Ga", 0.3337, 0.5, 0.5427], ["Ga", 0.4993, 0.833, 0.5422], ["Ga", 0.4993, 0.3332, 0.5426], ["Ga", 0.6661, 0.6665, 0.5423], ["Ga", 0.8336, 0.0003, 0.542], ["Ga", 0.667, 0.1674, 0.5422], ["Ga", 0.8335, 0.5, 0.5423], ["Ga", 0.0003, 0.8334, 0.5423], ["Ga", 0.0005, 0.3332, 0.5425], ["N", 0.0, 0.5, 0.5285], ["N", 0.1667, 0.8333, 0.5285], ["N", 0.0, 0.0, 0.5285], ["N", 0.1667, 0.3333, 0.5285], ["N", 0.3333, 0.6667, 0.5285], ["N", 0.3333, 0.1667, 0.5285], ["N", 0.5, 0.5, 0.5285], ["N", 0.6667, 0.8333, 0.5285], ["N", 0.5, 0.0, 0.5285], ["N", 0.6667, 0.3333, 0.5285], ["N", 0.8333, 0.6667, 0.5285], ["N", 0.8333, 0.1667, 0.5285], ["Ga", 0.0, 0.5, 0.4868], ["Ga", 0.1667, 0.8333, 0.4868], ["Ga", 0.0, 0.0, 0.4868], ["Ga", 0.1667, 0.3333, 0.4868], ["Ga", 0.3333, 0.6667, 0.4868], ["Ga", 0.3333, 0.1667, 0.4868], ["Ga", 0.5, 0.5, 0.4868], ["Ga", 0.6667, 0.8333, 0.4868], ["Ga", 0.5, 0.0, 0.4868], ["Ga", 0.6667, 0.3333, 0.4868], ["Ga", 0.8333, 0.6667, 0.4868], ["Ga", 0.8333, 0.1667, 0.4868], ["N", 0.1667, 0.6667, 0.4732], ["N", 0.3333, 1.0, 0.4732], ["N", 0.1667, 0.1667, 0.4732], ["N", 0.3333, 0.5, 0.4732], ["N", 0.5, 0.8333, 0.4732], ["N", 0.5, 0.3333, 0.4732], ["N", 0.6667, 0.6667, 0.4732], ["N", 0.8333, 1.0, 0.4732], ["N", 0.6667, 0.1667, 0.4732], ["N", 0.8333, 0.5, 0.4732], ["N", 0.0, 0.8333, 0.4732], ["N", 1.0, 0.3333, 0.4732], ["Ga", 0.1667, 0.6667, 0.4315], ["Ga", 0.3333, 1.0, 0.4315], ["Ga", 0.1667, 0.1667, 0.4315], ["Ga", 0.3333, 0.5, 0.4315], ["Ga", 0.5, 0.8333, 0.4315], ["Ga", 0.5, 0.3333, 0.4315], ["Ga", 0.6667, 0.6667, 0.4315], ["Ga", 0.8333, 1.0, 0.4315], ["Ga", 0.6667, 0.1667, 0.4315], ["Ga", 0.8333, 0.5, 0.4315], ["Ga", 0.0, 0.8333, 0.4315], ["Ga", 1.0, 0.3333, 0.4315], ["N", 0.0, 0.5, 0.4179], ["N", 0.1667, 0.8333, 0.4179], ["N", 0.0, 0.0, 0.4179], ["N", 0.1667, 0.3333, 0.4179], ["N", 0.3333, 0.6667, 0.4179], ["N", 0.3333, 0.1667, 0.4179], ["N", 0.5, 0.5, 0.4179], ["N", 0.6667, 0.8333, 0.4179], ["N", 0.5, 0.0, 0.4179], ["N", 0.6667, 0.3333, 0.4179], ["N", 0.8333, 0.6667, 0.4179], ["N", 0.8333, 0.1667, 0.4179], ["Ga", 0.0, 0.5, 0.3762], ["Ga", 0.1667, 0.8333, 0.3762], ["Ga", 0.0, 0.0, 0.3762], ["Ga", 0.1667, 0.3333, 0.3762], ["Ga", 0.3333, 0.6667, 0.3762], ["Ga", 0.3333, 0.1667, 0.3762], ["Ga", 0.5, 0.5, 0.3762], ["Ga", 0.6667, 0.8333, 0.3762], ["Ga", 0.5, 0.0, 0.3762], ["Ga", 0.6667, 0.3333, 0.3762], ["Ga", 0.8333, 0.6667, 0.3762], ["Ga", 0.8333, 0.1667, 0.3762], ["N", 0.1667, 0.6667, 0.3626], ["N", 0.3333, 1.0, 0.3626], ["N", 0.1667, 0.1667, 0.3626], ["N", 0.3333, 0.5, 0.3626], ["N", 0.5, 0.8333, 0.3626], ["N", 0.5, 0.3333, 0.3626], ["N", 0.6667, 0.6667, 0.3626], ["N", 0.8333, 1.0, 0.3626], ["N", 0.6667, 0.1667, 0.3626], ["N", 0.8333, 0.5, 0.3626], ["N", 0.0, 0.8333, 0.3626], ["N", 1.0, 0.3333, 0.3626], ["H", 0.3333, 1.0, 0.3409], ["H", 0.1667, 0.1667, 0.3409], ["H", 0.3333, 0.5, 0.3409], ["H", 0.5, 0.8333, 0.3409], ["H", 0.6667, 0.6667, 0.3409], ["H", 0.6667, 0.1667, 0.3409], ["H", 0.8333, 0.5, 0.3409], ["H", 0.0, 0.8333, 0.3409], ["H", 1.0, 0.3333, 0.3409], ["Ga", 0.0013, 0.5011, 0.9991], ["Ga", 0.1701, 0.8336, 0.9995], ["Ga", 0.0005, 0.001, 0.0005], ["Ga", 0.1708, 0.3355, 0.9995], ["Ga", 0.3366, 0.6661, 0.0005], ["Ga", 0.3339, 0.1669, 0.0011], ["Ga", 0.4995, 0.4976, 0.9991], ["Ga", 0.6703, 0.8334, 0.0026], ["Ga", 0.5069, 0.9994, 0.9983], ["Ga", 0.6599, 0.3283, 0.9993], ["Ga", 0.831, 0.6651, 0.9982], ["Ga", 0.8335, 0.1689, 0.0009], ["N", 0.1688, 0.6671, 0.0132], ["N", 0.3381, 0.0002, 0.0126], ["N", 0.1668, 0.1673, 0.0135], ["N", 0.3358, 0.5002, 0.0137], ["N", 0.5013, 0.8324, 0.014], ["N", 0.4987, 0.3333, 0.0141], ["N", 0.6656, 0.6621, 0.0138], ["N", 0.8372, 0.0041, 0.0144], ["N", 0.6663, 0.1674, 0.0141], ["N", 0.8312, 0.4975, 0.0116], ["N", 0.0009, 0.8318, 0.0128], ["N", 0.0041, 0.3363, 0.0134], ["Ga", 0.1669, 0.6667, 0.055], ["Ga", 0.3346, 0.9999, 0.0547], ["Ga", 0.1665, 0.1671, 0.0552], ["Ga", 0.3339, 0.5, 0.0552], ["Ga", 0.4998, 0.8336, 0.0553], ["Ga", 0.5002, 0.3339, 0.0554], ["Ga", 0.6663, 0.6651, 0.0552], ["Ga", 0.8344, 0.0013, 0.0557], ["Ga", 0.6662, 0.1666, 0.0552], ["Ga", 0.8329, 0.4996, 0.0543], ["Ga", 0.9999, 0.8327, 0.0547], ["Ga", 0.0009, 0.334, 0.0549], ["N", 0.0, 0.5, 0.0689], ["N", 0.1667, 0.8333, 0.0689], ["N", 0.0, 0.0, 0.0689], ["N", 0.1667, 0.3333, 0.0689], ["N", 0.3333, 0.6667, 0.0689], ["N", 0.3333, 0.1667, 0.0689], ["N", 0.5, 0.5, 0.0689], ["N", 0.6667, 0.8333, 0.0689], ["N", 0.5, 0.0, 0.0689], ["N", 0.6667, 0.3333, 0.0689], ["N", 0.8333, 0.6667, 0.0689], ["N", 0.8333, 0.1667, 0.0689], ["Ga", 0.0, 0.5, 0.1106], ["Ga", 0.1667, 0.8333, 0.1106], ["Ga", 0.0, 0.0, 0.1106], ["Ga", 0.1667, 0.3333, 0.1106], ["Ga", 0.3333, 0.6667, 0.1106], ["Ga", 0.3333, 0.1667, 0.1106], ["Ga", 0.5, 0.5, 0.1106], ["Ga", 0.6667, 0.8333, 0.1106], ["Ga", 0.5, 0.0, 0.1106], ["Ga", 0.6667, 0.3333, 0.1106], ["Ga", 0.8333, 0.6667, 0.1106], ["Ga", 0.8333, 0.1667, 0.1106], ["N", 0.1667, 0.6667, 0.1242], ["N", 0.3333, 1.0, 0.1242], ["N", 0.1667, 0.1667, 0.1242], ["N", 0.3333, 0.5, 0.1242], ["N", 0.5, 0.8333, 0.1242], ["N", 0.5, 0.3333, 0.1242], ["N", 0.6667, 0.6667, 0.1242], ["N", 0.8333, 1.0, 0.1242], ["N", 0.6667, 0.1667, 0.1242], ["N", 0.8333, 0.5, 0.1242], ["N", 0.0, 0.8333, 0.1242], ["N", 1.0, 0.3333, 0.1242], ["Ga", 0.1667, 0.6667, 0.1659], ["Ga", 0.3333, 1.0, 0.1659], ["Ga", 0.1667, 0.1667, 0.1659], ["Ga", 0.3333, 0.5, 0.1659], ["Ga", 0.5, 0.8333, 0.1659], ["Ga", 0.5, 0.3333, 0.1659], ["Ga", 0.6667, 0.6667, 0.1659], ["Ga", 0.8333, 1.0, 0.1659], ["Ga", 0.6667, 0.1667, 0.1659], ["Ga", 0.8333, 0.5, 0.1659], ["Ga", 0.0, 0.8333, 0.1659], ["Ga", 1.0, 0.3333, 0.1659], ["N", 0.0, 0.5, 0.1795], ["N", 0.1667, 0.8333, 0.1795], ["N", 0.0, 0.0, 0.1795], ["N", 0.1667, 0.3333, 0.1795], ["N", 0.3333, 0.6667, 0.1795], ["N", 0.3333, 0.1667, 0.1795], ["N", 0.5, 0.5, 0.1795], ["N", 0.6667, 0.8333, 0.1795], ["N", 0.5, 0.0, 0.1795], ["N", 0.6667, 0.3333, 0.1795], ["N", 0.8333, 0.6667, 0.1795], ["N", 0.8333, 0.1667, 0.1795], ["Ga", 0.0, 0.5, 0.2212], ["Ga", 0.1667, 0.8333, 0.2212], ["Ga", 0.0, 0.0, 0.2212], ["Ga", 0.1667, 0.3333, 0.2212], ["Ga", 0.3333, 0.6667, 0.2212], ["Ga", 0.3333, 0.1667, 0.2212], ["Ga", 0.5, 0.5, 0.2212], ["Ga", 0.6667, 0.8333, 0.2212], ["Ga", 0.5, 0.0, 0.2212], ["Ga", 0.6667, 0.3333, 0.2212], ["Ga", 0.8333, 0.6667, 0.2212], ["Ga", 0.8333, 0.1667, 0.2212], ["N", 0.1667, 0.6667, 0.2348], ["N", 0.3333, 1.0, 0.2348], ["N", 0.1667, 0.1667, 0.2348], ["N", 0.3333, 0.5, 0.2348], ["N", 0.5, 0.8333, 0.2348], ["N", 0.5, 0.3333, 0.2348], ["N", 0.6667, 0.6667, 0.2348], ["N", 0.8333, 1.0, 0.2348], ["N", 0.6667, 0.1667, 0.2348], ["N", 0.8333, 0.5, 0.2348], ["N", 0.0, 0.8333, 0.2348], ["N", 1.0, 0.3333, 0.2348], ["H", 0.3333, 1.0, 0.2566], ["H", 0.1667, 0.1667, 0.2566], ["H", 0.3333, 0.5, 0.2566], ["H", 0.5, 0.8333, 0.2566], ["H", 0.6667, 0.6667, 0.2566], ["H", 0.6667, 0.1667, 0.2566], ["H", 0.8333, 0.5, 0.2566], ["H", 0.0, 0.8333, 0.2566], ["H", 1.0, 0.3333, 0.2566], ["Ta", 0.9986, 0.2204, 0.8156], ["Sc", 0.8521, 0.337, 0.8723], ["Sc", 0.6241, 0.0593, 0.8239], ["O", 0.8491, 0.2681, 0.9101], ["O", 0.8364, 0.2002, 0.9626], ["Sc", 0.1453, 0.1588, 0.6624], ["Ta", 0.3078, 0.9787, 0.8233], ["O", 0.4906, 0.0754, 0.7984], ["Sc", 0.6828, 0.5418, 0.6629], ["O", 0.0042, 0.8611, 0.9153], ["O", 0.577, 0.8974, 0.6904], ["O", 0.3966, 0.041, 0.6909], ["O", 0.4896, 0.539, 0.7444], ["O", 0.342, 0.1078, 0.9117], ["Ta", 0.6035, 0.7135, 0.8178], ["O", 0.8182, 0.6756, 0.9591], ["O", 0.5141, 0.5086, 0.6379], ["O", 0.6623, 0.8697, 0.6353], ["O", 0.6803, 0.1748, 0.6829], ["O", 0.7619, 0.4238, 0.8009], ["O", 0.447, 0.9492, 0.8501], ["Ta", 0.8633, 0.74, 0.7298], ["O", 0.8352, 0.5678, 0.7455], ["O", 0.9708, 0.2768, 0.8505], ["O", 0.1358, 0.8007, 0.6379], ["O", 0.4202, 0.604, 0.7995], ["O", 0.3278, 0.1647, 0.6385], ["O", 0.0053, 0.9927, 0.9605], ["O", 0.2644, 0.6424, 0.8515], ["O", 0.5806, 0.8856, 0.7994], ["O", 0.2289, 0.0273, 0.7925], ["Sc", 0.8321, 0.3454, 0.6569], ["Sc", 0.339, 0.5027, 0.6591], ["O", 0.1412, 0.7266, 0.7022], ["Ta", 0.1234, 0.6822, 0.8637], ["O", 0.3652, 0.9773, 0.7447], ["Sc", 0.5403, 0.7376, 0.722], ["Sc", 0.2145, 0.9264, 0.7121], ["O", 0.9585, 0.5446, 0.8793], ["Sc", 0.4842, 0.1101, 0.8802], ["O", 0.4497, 0.6735, 0.9117], ["Sc", 0.5842, 0.3627, 0.8235], ["O", 0.8253, 0.6702, 0.6358], ["O", 0.1181, 0.9845, 0.6845], ["O", 0.608, 0.9473, 0.7449], ["Sc", 0.4315, 0.1681, 0.7654], ["O", 0.1574, 0.3768, 0.7993], ["Sc", 0.7642, 0.3823, 0.7209], ["O", 0.3789, 0.377, 0.9117], ["O", 0.8141, 0.1606, 0.6375], ["O", 0.1513, 0.852, 0.847], ["Sc", 0.0215, 0.9467, 0.7866], ["O", 0.3182, 0.6546, 0.637], ["O", 0.0347, 0.8845, 0.7417], ["Sc", 0.7506, 0.9638, 0.7725], ["Sc", 0.6729, 0.1718, 0.9362], ["Sc", 0.5474, 0.0513, 0.7167], ["O", 0.0801, 0.5635, 0.769], ["Sc", 0.4277, 0.8699, 0.7702], ["O", 0.5855, 0.7857, 0.8517], ["Sc", 0.4845, 0.1821, 0.6614], ["O", 0.3457, 0.663, 0.9602], ["O", 0.0233, 0.5141, 0.9595], ["O", 0.5103, 0.5874, 0.6913], ["O", 0.3634, 0.7088, 0.7413], ["O", 0.7387, 0.798, 0.7408], ["Sc", 0.2239, 0.5963, 0.8076], ["Sc", 0.3518, 0.418, 0.7747], ["Sc", 0.992, 0.8371, 0.657], ["O", 0.9641, 0.7477, 0.7932], ["O", 0.6645, 0.3449, 0.6378], ["Sc", 0.0028, 0.3419, 0.9398], ["O", 0.6067, 0.2912, 0.9608], ["Ta", 0.0237, 0.2419, 0.7311], ["O", 0.318, 0.1633, 0.9616], ["O", 0.6999, 0.8413, 0.9647], ["O", 0.8367, 0.7253, 0.6909], ["Ta", 0.8554, 0.8381, 0.9386], ["O", 0.7788, 0.8312, 0.7985], ["O", 0.003, 0.4918, 0.6367], ["O", 0.1813, 0.3568, 0.9599], ["O", 0.1864, 0.8339, 0.9595], ["O", 0.3461, 0.2614, 0.7415], ["O", 0.198, 0.3949, 0.7396], ["O", 0.2992, 0.3264, 0.6854], ["O", 0.1761, 0.4903, 0.9168], ["Ta", 0.34, 0.5013, 0.9332], ["O", 0.2888, 0.8035, 0.8026], ["Ta", 0.4366, 0.4043, 0.7129], ["O", 0.0046, 0.0, 0.6358], ["Sc", 0.1845, 0.6721, 0.9379], ["O", 0.6178, 0.5584, 0.829], ["O", 0.5942, 0.2765, 0.9081], ["Sc", 0.4429, 0.7948, 0.8766], ["O", 0.0359, 0.5754, 0.8241], ["O", 0.471, 0.4664, 0.9596], ["O", 0.9666, 0.1019, 0.761], ["O", 0.9197, 0.3322, 0.7283], ["O", 0.2108, 0.5368, 0.6873], ["Sc", 0.5771, 0.8547, 0.9349], ["Sc", 0.1747, 0.9834, 0.9368], ["O", 0.8124, 0.1394, 0.8013], ["Ta", 0.9367, 0.5716, 0.79], ["O", 0.4524, 0.3271, 0.7929], ["Sc", 0.1589, 0.6487, 0.6604], ["O", 0.032, 0.0764, 0.819], ["O", 0.0163, 0.1707, 0.696], ["O", 0.6037, 0.2254, 0.7409], ["O", 0.3893, 0.1476, 0.845], ["O", 0.5705, 0.3703, 0.6952], ["O", 0.5495, 0.9816, 0.9034], ["O", 0.6652, 0.2301, 0.8516], ["O", 0.5101, 0.0202, 0.6369], ["O", 0.5464, 0.9963, 0.9602], ["Sc", 0.1733, 0.5838, 0.726], ["O", 0.2337, 0.7612, 0.8974], ["Ta", 0.6494, 0.0029, 0.6566], ["Ta", 0.4576, 0.2825, 0.9335], ["O", 0.7421, 0.8643, 0.9131], ["O", 0.8355, 0.4788, 0.6842], ["O", 0.1852, 0.3318, 0.637]]}, "definitions": "The barrier for holes is the channel's valence edge less the insulator's, and that for electrons is the insulator's conduction edge less the channel's. By our own rule, the glass's valence edge passes over one filled level for every 20 anions, which in oxides usually puts it 0.2 to 0.7 eV under the highest, and with nitrogen can put it further. Its conduction edge passes over up to as many empty levels that are spread over fewer than ten atoms.", "run_times": ["r²SCAN and HSE06 on the channel's crystal (4 atoms): 11 s on 16 vCPUs (Intel Xeon).", "melt, quench and vibrations of the glass with PET-MAD, 6 runs (101 atoms): 3,150 to 4,320 s each on 4 vCPUs (AMD EPYC).", "r²SCAN relaxation of the glass in the DFT code, 6 runs (101 atoms): 267 to 1,305 s each on 16 vCPUs (AMD EPYC, Intel Xeon).", "levels of the glass in the DFT code, once with HSE06 and twice with dielectric-dependent PBE0, 6 runs (101 atoms): 251 to 356 s each on 16 vCPUs (AMD EPYC).", "melt and quench of the insulator on the channel with PET-MAD, 10 runs (289 atoms): 816 to 2,379 s each on 16 vCPUs (AMD EPYC, Intel Xeon).", "r²SCAN relaxation of the stack in the DFT code, 10 runs (379 atoms): 328 to 994 s each on 16 vCPUs (AMD EPYC, Intel Xeon)."]}